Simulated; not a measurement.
{"formula": "VNi4Pd2", "space_group": "P1", "property": "plasma frequency and Fermi velocity", "method": {"name": "r²SCAN", "program": "The DFT code and BoltzTraP2 26.3.1", "known_error": "In our tests on 28 metals, its plasma frequencies missed the measured ones by 13% in the median and were mostly too high, most of all in the magnets Fe and FeSn, at 1.7 and 2.6 times the measured."}, "notes": ["BoltzTraP2 interpolated the bands from 4888 irreducible k-points. The sums over the Fermi surface are at 300 K, without spin–orbit coupling. The plasma frequency is Drude's, unscreened. All electrons are taken to have one mean free path λ, which isn't calculated. Correlations that make electrons heavier are left out.", "These are the figures of the magnetic order that is given, and can change much with that order."], "caution": "The crystal's structure or ground state is in some doubt; see the notes after the results.", "structure": {"cell": {"a": 5.209, "b": 5.693, "c": 6.813, "alpha": 114.72, "beta": 100.65, "gamma": 103.26}, "sites": [["V", "1a", 0, 0, 0], ["V", "1a", 0.3489, 0.8638, 0.5768], ["Ni", "1a", 0.1316, 0.1113, 0.4127], ["Ni", "1a", 0.1968, 0.7069, 0.1335], ["Ni", "1a", 0.2877, 0.2672, 0.8538], ["Ni", "1a", 0.4969, 0.9906, 0.9929], ["Ni", "1a", 0.722, 0.6971, 0.1304], ["Ni", "1a", 0.7863, 0.2588, 0.863], ["Ni", "1a", 0.8816, 0.8625, 0.5759], ["Ni", "1a", 0.925, 0.4269, 0.2724], ["Pd", "1a", 0.0741, 0.5577, 0.7076], ["Pd", "1a", 0.4261, 0.4297, 0.2799], ["Pd", "1a", 0.5785, 0.5717, 0.7175], ["Pd", "1a", 0.6369, 0.108, 0.4173]], "relaxed_in": "r²SCAN", "starting_structure": "a calculated one from the Alexandria database"}, "values": {"plasma_frequency_eV": 2.12, "rms_fermi_velocity_1e5_m_per_s": 1.45, "resistivity_times_mean_free_path_1e-16_ohm_m2": 18.7, "lowest_plasma_frequency_eV": 1.81, "highest_plasma_frequency_eV": 2.52, "resistivity_times_mean_free_path_along_best_axis_1e-16_ohm_m2": 15.0, "resistivity_times_mean_free_path_along_worst_axis_1e-16_ohm_m2": 22.9, "spin_polarisation_of_current_percent": 28}, "ground_state": {"method": "r²SCAN", "program": "dft", "energy_above_hull_meV_per_atom": 83, "magnetic_order": "ferrimagnetic", "kind_of_order_is_decided_in_this_method": false}, "notes_on_the_results": {"notes": ["The plasma frequency is 2.52 eV at 13° from a, 1.95 at 12° from b and 1.81 at 14° from the normal to the ab plane, with a root mean square of 2.12.", "The resistivity times λ is 15.0 × 10⁻¹⁶ Ω m² at 18° from a, 20.1 at 9° from the normal to the ac plane and 22.9 at 15° from [101], with a harmonic mean of 18.7.", "The mean plasma frequency is 1.69 eV for the majority spin and 1.27 eV for the minority spin, which add in squares. In these sums the two spins have 0.35 and 0.63 states per eV and atom, with root-mean-square velocities of 1.96 and 1.09 × 10⁵ m/s. With one relaxation time, the current's spin polarisation is 28%, in favour of the majority spin.", "The remaining notes are on the crystal's structure and ground state.", "The magnetic order is undecided, since the lowest states are too close to rank with confidence. DFT often gives a metal weak moments that the real one lacks, so this one's may not be real."]}, "run_times": {"this_property": ["r²SCAN single point with band energies, 28 runs (14 atoms, 640 k-points, spin-polarised): from 3.4 min (bands at 326 k-points) to 7.1 min (bands at 225 k-points) on 16 vCPUs (Intel Xeon), summing to 2.3 h.", "BoltzTraP2, band interpolation and Boltzmann transport, 3 runs (14 atoms, 22 bands): from 8 s (218 irreducible k-points) to 22 s (1,732 irreducible k-points) on 4 vCPUs (AMD EPYC), summing to 38 s.", "BoltzTraP2, band interpolation and Boltzmann transport (14 atoms, 22 bands, 4,888 irreducible k-points): 50 s on 32 vCPUs (AMD EPYC).", "Together these used 37 vCPU-hours."]}}